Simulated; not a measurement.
{"formula": "IrSbTe", "space_group": "Pca2_1", "property": "Mössbauer parameters", "of": {"nucleus": "193Ir"}, "method": {"name": "r²SCAN", "program": "dft", "known_error": "These runs use's own PAW data, which differ from the ground state's."}, "notes": ["Spin–orbit coupling is left out, which can move the gradients at and beside Ir, Sb and Te. In our tests it moved some heavy elements' by next to nothing, and Bi's in Bi₂Se₃ by over half."], "caution": "The crystal's structure or ground state is in some doubt; see the notes after the results.", "structure": {"cell": {"a": 6.447, "b": 6.456, "c": 6.443}, "sites": [["Ir", "4a", 0.0025, 0.2472, 0], ["Sb", "4a", 0.1284, 0.1204, 0.3706], ["Te", "4a", 0.1236, 0.6271, 0.1224]], "relaxed_in": "r²SCAN", "starting_structure": "a guess, made by putting other elements into another crystal's structure, and relaxing or resizing it with learned potentials"}, "values": {"sites": {"Ir": {"isomer_shift_mm_per_s": -0.65, "quadrupole_splitting_mm_per_s": -1.31, "Vzz_1e21_V_per_m2": -8.49, "asymmetry": 0.11, "Vzz_axis": "at 58° to its shortest bond (to Sb)"}}}, "ground_state": {"method": "r²SCAN", "program": "dft", "energy_above_hull_meV_per_atom": 0, "magnetic_order": "none"}, "notes_on_the_results": {"notes": ["The parameters are for atoms at rest. Velocities are for the γ ray of 73 keV. The splitting has the sign of eQVzz, for the ground level's tabulated quadrupole moment Q of +751 mb (Stone, IAEA, INDC(NDS)-0833, 2021).", "By Löwdin's projections in the DFT code, Ir's d orbitals hold 8.17 electrons, and dxy + dx²−y² − (dxz + dyz)/2 − dz² is −0.15, with z along the axis of Vzz. These counts move charge from anions to cations, so they compare only between sites with like neighbours, and to about 0.03 electron. A positive imbalance makes Vzz more positive, but uneven p orbitals, which aren't counted, often outweigh it.", "The isomer shift is against Ir metal, from the density at the nucleus by a straight line that is fitted to the measured shifts of 7 sites. So few sites make the known error itself unsure, and five of them are complex ions, which we calculated in salts of our own choice.", "The remaining notes are on the crystal's structure and ground state.", "Without spin–orbit coupling, a narrow gap in r²SCAN of a compound of Sb, Te, Hg or Tl can be too wide as well as too narrow."]}, "run_times": {"this_property": ["r²SCAN single point with electric field gradients (12 atoms, 128 k-points): 68 s on 4 vCPUs (Intel Xeon).", "r²SCAN single point (12 atoms, 128 k-points): 60 s on 4 vCPUs (Intel Xeon).", "Together these used 8.5 vCPU-minutes."]}}